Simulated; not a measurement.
{"formula": "LiCl", "space_group": "Fm-3m", "property": "an insulator's optical gap, which is its quasiparticle gap less the exciton's binding", "method": {"name": "G₀W₀ with the Bethe–Salpeter equation, starting from the crystal as relaxed in r²SCAN", "program": "dft", "as_run": ["Optical gap by G₀W₀ and the Bethe–Salpeter equation, in the DFT code, from r²SCAN's states on its structure from r²SCAN. Spin–orbit coupling, phonons and the ions' screening are left out."], "by_quantity": ["optical gap: G₀W₀ and the Bethe–Salpeter equation, for the lowest exciton, which may be dark or indirect"], "in_general": "The lowest singlet exciton's binding energy is taken off G₀W₀'s gap from r²SCAN, which copper can make 1 eV too low. Spin–orbit coupling, phonons and the ions' screening are left out. The result missed 45 measured optical gaps above 3 eV by 0.4 eV on average, against HSE06's 0.8. It was 0.3 eV too high in d⁰ and f⁰ oxides under 5 eV, probably partly because our basis is incomplete, and averaged 0.3 too low above 5 eV. The DFT code calculates the quasiparticle levels and solves the equation. Our own scripts extrapolate both in k-points and basis, subtract the binding from the gap, and use the Wannier–Mott formula for an exciton that is too wide.", "caveats": ["No parameter was fitted to measurement, but r²SCAN is G₀W₀'s usual start here because it came nearest to measured gaps in tests, which may have included this crystal."]}, "notes": ["Optical gap by G₀W₀ and the Bethe–Salpeter equation, in the DFT code, from r²SCAN's states on its structure from r²SCAN. Spin–orbit coupling, phonons and the ions' screening are left out."], "caution": "Some of these results are doubtful; see the notes after them.", "values": {"optical_gap_by_G₀W₀_and_the_Bethe–Salpeter_equation_in_eV": 8.61, "energy_of_the_lowest_direct_exciton_by_G₀W₀_and_the_Bethe–Salpeter_equation_in_eV": 8.61, "excess_of_the_least_direct_gap_over_the_band_gap_by_G₀W₀_before_the_exciton_in_eV": 0, "binding_energy_of_the_exciton_that_the_optical_gap_counts_in_eV": 0.94, "band_gap_by_G₀W₀_before_the_exciton_in_eV": 9.55, "is_found_to_have_a_dark_or_weak_lowest_exciton_with_no_bright_line_within_0.4_eV_(counted_as_no_if_its_brightness_isn't_calculated)": false}, "structure": {"cell": {"a": 5.113}, "sites": [["Li", "4a", 0, 0, 0], ["Cl", "4b", 0.5, 0.5, 0.5]], "relaxed_in": "r²SCAN", "starting_structure": "a measured one from the Crystallography Open Database"}, "notes_on_the_results": {"notes": ["Band gap by G₀W₀: 9.55 eV, direct, at Γ. Other k-points, in another valley or along a flat band, lie so near an edge in energy that whether the gap is direct is too close to tell. Taken at face value, the valence band is about as high at a point near k = (0.17, 0.17, 0) as at Γ. Here k is in the reciprocal axes of the conventional cell.", "On r²SCAN's bands, all moved by one shift, the equation binds the lowest singlet exciton by 1.06 eV below the least direct gap, with an electronic permittivity of 2.57 in the random-phase approximation, after numerical corrections to the 0.96 and 0.94 eV that meshes of 512 and 1000 k-points give. On G₀W₀'s own levels, by a run on a coarse mesh, that becomes 0.94 eV.", "The lowest singlet (3 states alike) is bright.", "Optical gap: 8.61 eV, with a numerical error of about 0.09 eV."], "on_the_method": {"uncertainty_of_the_calculation": {"optical gap": "0.09 eV"}}}, "run_times": {"this_calculation": ["G₀W₀@r²SCAN quasiparticle energies with their ground state, 6 runs (2 atoms): from 1 s (16 k-points, 81 bands, 100 eV screening cutoff) to 60 s (16 k-points, 1,120 bands, 600 eV screening cutoff) on 4 vCPUs (Intel Xeon), summing to 96 s.", "r²SCAN single point with band energies, 3 runs (2 atoms): from 1 s (7×7×7 k-mesh, bands at 5 k-points) to 2 s (10×10×10 k-mesh, bands at 20 k-points) on 4 vCPUs (Intel Xeon), summing to 4 s.", "r²SCAN DFPT permittivity and Born charges with their ground state (2 atoms, 7×7×7 k-mesh): 2 s on 4 vCPUs (Intel Xeon).", "BSE@r²SCAN singlet and triplet excitons with their ground state and RPA screening, 5 runs (2 atoms): from 2 s (5×5×5 k-mesh, 3 valence and 1 conduction band, 27 empty bands in the screening, 50 eV screening cutoff) to 10 s (10×10×10 k-mesh, 3 valence and 1 conduction band, 27 empty bands in the screening, 50 eV screening cutoff) on 16 vCPUs, summing to 23 s.", "BSE@G₀W₀@r²SCAN singlet exciton with its quasiparticle energies and ground state (2 atoms, 8×8×8 k-mesh, 3 valence and 1 conduction band, 76 empty bands in the screening, 100 eV screening cutoff): 19 s on 16 vCPUs (AMD EPYC).", "Together these used 18 vCPU-minutes."]}}